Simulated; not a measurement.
{"formula": "YPd3In2", "space_group": "Pnma", "property": "electric field gradients and quadrupole couplings", "method": {"name": "r²SCAN", "program": "our DFT code", "known_error": "In our tests on 74 crystals, 83 quadrupole couplings of various elements lay typically 10% from the measured ones, and within 25% four times in five, though small ones can be far off."}, "notes": ["The gradients are for atoms at rest. Vzz is the tensor's principal value of largest size. A coupling is the size of eQVzz/h, for the isotope's tabulated quadrupole moment Q (Stone, IAEA, INDC(NDS)-0833, 2021). A site's number counts its element's sites in the structure's order.", "Spin–orbit coupling is left out, which can move the gradients at and beside In. In our tests it moved some heavy elements' by next to nothing, and Bi's in Bi₂Se₃ by over half."], "caution": "Some of these results are doubtful; see the notes after them.", "structure": {"cell": {"a": 10.356, "b": 4.573, "c": 9.672}, "sites": [["Y", "4c", 0.2244, 0.25, 0.0504], ["Pd", "4c", 0.1282, 0.25, 0.3542], ["Pd", "4c", 0.238, 0.25, 0.7519], ["Pd", "4c", 0.472, 0.25, 0.6041], ["In", "4c", 0.0112, 0.25, 0.6119], ["In", "4c", 0.3981, 0.25, 0.3333]], "relaxed_in": "r²SCAN", "starting_structure": "a guess, made by putting other elements into another crystal's structure, and relaxing or resizing it with learned potentials"}, "values": {"sites": {"Y": {"Vzz_1e21_V_per_m2": -3.82, "asymmetry": 0.85}, "Pd1": {"Vzz_1e21_V_per_m2": 6.26, "asymmetry": 0.19, "isotope": "105Pd", "quadrupole_coupling_size_MHz": 99.9, "highest_NQR_line_MHz": 29.8}, "Pd2": {"Vzz_1e21_V_per_m2": 11.1, "asymmetry": 0.13, "isotope": "105Pd", "quadrupole_coupling_size_MHz": 177, "highest_NQR_line_MHz": 52.8}, "Pd3": {"Vzz_1e21_V_per_m2": -1.95, "asymmetry": 0.22, "isotope": "105Pd", "quadrupole_coupling_size_MHz": 31.1, "highest_NQR_line_MHz": 9.23}, "In1": {"Vzz_1e21_V_per_m2": -5.68, "asymmetry": 0.5, "Vzz_axis": "at 46° to its shortest bond (to Pd)", "isotope": "115In", "quadrupole_coupling_size_MHz": 106, "highest_NQR_line_MHz": 17.3}, "In2": {"Vzz_1e21_V_per_m2": 11.6, "asymmetry": 0.31, "Vzz_axis": "at 84° to its shortest bond (to Pd)", "isotope": "115In", "quadrupole_coupling_size_MHz": 217, "highest_NQR_line_MHz": 35.9}}}, "ground_state": {"method": "r²SCAN", "program": "our DFT code", "energy_above_hull_meV_per_atom": 0, "magnetic_order": "none"}, "notes_on_the_results": {"notes": ["By Löwdin's projections, In1's p orbital along the axis of Vzz holds 0.86 electrons, and the two across it 0.71 each on average; In2's p orbital along the axis of Vzz holds 0.68 electrons, and the two across it 0.80 each on average. These counts move charge from anions to cations, so they compare only between sites with like neighbours, and to about 0.03 electron. In our tests an imbalance of under 0.2 electron followed the gradient poorly.", "The gradient at Pd1, Pd2 and Pd3 is what is left of large parts that cancel. In our repeats of gradients over 0.3 × 10²¹ V/m² that passed our other checks, our DFT code's and VASP's sizes differed by over a quarter at 3 of 36 sites of Pd and 12 of 55 of Pt.", "At Y, Pd1, Pd2 and Pd3, a coarser mesh of k-points may change the gradient by up to a quarter, or by 0.04 × 10²¹ V/m² where it is small.", "Where the asymmetry is near 1, Vzz's sign and axis say little."]}, "run_times": {"this_property": ["Our DFT code, r²SCAN single point with electric field gradients, 2 runs (24 atoms): 41 s (216 k-points) and 70 s (440 k-points) on 16 vCPUs (Intel Xeon).", "Our DFT code, r²SCAN single point (24 atoms, 216 k-points): 28 s on 16 vCPUs (AMD EPYC).", "Together these used 37 vCPU-minutes."]}}